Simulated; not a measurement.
{"formula": "NaNbO2", "space_group": "P6_3/mmc", "property": "electronic permittivity and Born charges", "method": {"name": "HSE06 perturbation theory, with the ions held, on the structure from r²SCAN", "program": "dft", "known_error": "In our tests of HSE06 on 19 crystals without moments, the electronic permittivity was typically 2% from the measured one, and at worst 35% too low."}, "notes": ["The indices and the reflectance, at normal incidence, hold well below the gap and above the vibrations, and the polarisability is by Clausius and Mossotti's relation. A single permittivity is a mean over directions, and the single index and the reflectance follow from the mean electronic permittivity. The principal indices are listed lowest first, and the birefringence is their spread.", "Tensors have x along a and y in the plane of a and b, and a Born tensor is that of the atom at its site's listed position, with a row for each direction of the field.", "The structure's stability wasn't tested in HSE06.", "The remaining notes are on the crystal's structure and ground state.", "The gap in r²SCAN is typically 20 to 30% too narrow, by our tests."], "values": {"electronic_permittivity": 7.68, "refractive_index": 2.77, "principal_refractive_indices": [1.791, 3.148, 3.148], "birefringence": 1.357, "reflectance_below_the_gap": 0.221, "electronic_polarisability_Å3_per_formula_unit": 7.18, "electronic_permittivity_tensor": [[9.91, 0, 0], [0, 9.91, 0], [0, 0, 3.21]], "born_charges_e": [{"site": "Na", "mean": 1.18, "tensor": [[0.97, 0, 0], [0, 0.97, 0], [0, 0, 1.59]]}, {"site": "Nb", "mean": 2.22, "tensor": [[2.66, 0, 0], [0, 2.66, 0], [0, 0, 1.35]]}, {"site": "O", "mean": -1.7, "tensor": [[-1.81, 0, 0], [0, -1.81, 0], [0, 0, -1.47]]}]}, "structure": {"cell": {"a": 2.957, "c": 11.507}, "sites": [["Na", "2a", 0, 0, 0], ["Nb", "2c", "1/3", "2/3", 0.25], ["O", "4f", "1/3", "2/3", 0.6367]], "relaxed_in": "r²SCAN", "starting_structure": "a measured one from the Crystallography Open Database"}, "ground_state": {"method": "r²SCAN", "program": "dft", "energy_above_hull_meV_per_atom": 0, "magnetic_order": "none"}, "run_times": {"this_property": ["HSE06 single point (8 atoms, 72 k-points): 7 s on 16 vCPUs (AMD EPYC).", "HSE06 DFPT permittivity and Born charges with their ground state (8 atoms, 72 k-points, further k-points of its own for the field's response): 29 s on 16 vCPUs (AMD EPYC).", "Together these used 9.6 vCPU-minutes."]}}